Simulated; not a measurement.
{"material": "amorphous Si₇₂Y₂₈ oxynitride with 60% N", "family": "silicate glasses and oxynitrides", "design": {"base": "Si", "second": "Y", "second_percent": 28, "third": null, "third_percent": 0, "fourth": null, "fourth_percent": 0, "nitrogen": 60}, "nominal_atomic_percent": {"N": 35.32, "O": 23.54, "Si": 29.62, "Y": 11.52}, "method": "One cell of this glass, which learned potentials quenched from the melt and DFT then relaxed. One cell's values scatter about the glass's. Springs kept the hot anions from pairing. So fast a quench leaves more disorder than a real glass has, and the composition may really crystallise or unmix. VASP then calculated the cells in r²SCAN+rVV10 at one k-point, without spin. A cell counts as relaxed if no force is over 0.15 eV/Å. A learned potential proposes how the ions follow a strain or a field, and directions in which it slides are pinned. That can leave one cell's modulus a fifth too high. The moduli are Voigt's averages, an upper bound. Neighbours are counted within 1.32 times the cation's usual distance to its three nearest anions, and their means are over the cations. The mean bond length averages each kind of bond's median. The formation energy is from the elements' crystals and molecules, whose runs had their own cutoff and k-meshes, with no correction. The electrons' responses are plain r²SCAN's. The spectrum is of independent electrons on a finer mesh, with the empty bands raised by HSE06's shift. Tauc's line is fitted where α is 30,000 to 200,000 per cm, and no gap is given where it ends well below the cells' lowest transitions. The index is at 633 nm, from ε∞ in a finite field, with that spectrum's dispersion.", "check_against_measurements": {"summary": "Against measurements on dense films and bulk glasses of oxides and oxynitrides, this method's mean error, and its root-mean-square error in a change, were: density 1% low and 5% (45 cases); Young's modulus 18% low and 21% (29 cases); index 1% high and 3% (34 cases); dielectric constant κ 3% low and 37% (76 cases); Tauc gap 13% low and 23% (31 cases, and 1 with no value). Over amorphous materials of all sorts, they were 1% high and 2% for 50 bond lengths, and 1% high and 13% for 53 coordination numbers. No formation energy or thermal conductivity was compared.", "properties": {"density": {"bar": "met", "least_change_taken_as_resolved": "12%"}, "Young's modulus": {"bar": "missed, with an error in a change of 21% (23% among films), against a bar of 11% and 64% for predicting no change", "least_change_taken_as_resolved": "26%"}, "refractive index": {"bar": "missed, with an error in a change of 4.1% among films, against a bar of 3.5% and 19% for predicting no change", "least_change_taken_as_resolved": "7%"}, "dielectric constant κ": {"bar": "missed, with an error in a change of 37% (45% among films), against a bar of 15% and 90% for predicting no change", "least_change_taken_as_resolved": "57%"}, "Tauc gap": {"bar": "missed, with an error in a change of 23%, against a bar of 9% and 39% for predicting no change", "least_change_taken_as_resolved": "26%"}, "mean bond length": {"bar": "missed, with an error in a change of 2.7% among films, against a bar of 2% and 22% for predicting no change", "least_change_taken_as_resolved": "4%"}, "mean coordination number": {"bar": "missed, with an error in a change of 13% (15% among films), against a bar of 10% and 69% for predicting no change", "least_change_taken_as_resolved": "17%"}}}, "atoms_in_the_cell": {"N": 36, "O": 24, "Si": 30, "Y": 12}, "density_g_per_cm3": 3.714, "youngs_modulus_gpa": 165.532, "mean_coordination": 4.548, "mean_bond_length_angstrom": 1.946, "formation_energy_ev_per_atom": -2.078, "static_dielectric_constant": 14.267, "refractive_index": 1.988, "tauc_gap_ev": 4.619, "bulk_modulus_gpa": 123.754, "shear_modulus_gpa": 64.81, "electronic_dielectric_constant": 3.837, "hse06_gap_between_levels_at_gamma_ev": 4.269, "failures": [], "structure_from_the_learned_potential": {"cubic_cell_side_angstrom": 10.786, "positions_angstrom": {"N": [[0.671, 9.1, 9.027], [6.249, 7.435, 2.419], [10.431, 5.124, 7.36], [10.222, 9.728, 6.919], [5.522, 3.204, 7.085], [3.944, 5.545, 8.398], [8.891, 5.968, 2.37], [8.581, 3.46, 8.574], [0.796, 1.058, 0.567], [4.849, 8.014, 8.114], [1.346, 1.182, 8.483], [0.662, 4.844, 1.484], [7.797, 7.404, 0.284], [3.674, 0.636, 1.155], [8.32, 8.235, 4.143], [9.607, 0.433, 9.564], [5.8, 9.807, 3.904], [7.575, 10.326, 2.294], [6.086, 5.93, 6.386], [3.726, 8.036, 2.918], [4.168, 8.212, 5.446], [4.241, 6.198, 0.651], [8.203, 3.719, 5.902], [4.055, 2.122, 4.85], [7.662, 2.054, 0.038], [10.667, 7.408, 0.344], [0.131, 3.301, 9.8], [0.213, 7.052, 3.214], [1.471, 1.238, 5.593], [7.764, 1.19, 7.666], [6.226, 1.87, 3.034], [2.035, 9.114, 0.783], [6.014, 4.186, 4.409], [2.005, 1.97, 2.995], [2.585, 9.714, 7.182], [6.663, 4.872, 1.427]], "O": [[7.742, 0.448, 5.087], [5.504, 0.392, 6.339], [2.87, 5.314, 4.894], [10.191, 2.164, 6.806], [10.73, 4.127, 4.788], [3.034, 10.374, 4.076], [4.799, 8.962, 0.494], [3.512, 10.395, 9.542], [4.289, 3.918, 2.492], [10.676, 10.303, 3.182], [6.529, 6.209, 9.016], [6.887, 10.613, 9.793], [9.255, 1.937, 3.215], [2.149, 4.938, 9.926], [2.387, 7.39, 9.635], [7.227, 9.347, 7.096], [1.951, 3.435, 7.244], [9.194, 6.127, 5.171], [1.078, 7.577, 6.545], [4.971, 3.685, 10.598], [2.457, 3.008, 0.525], [8.965, 8.363, 8.986], [9.321, 5.601, 9.799], [3.741, 1.393, 7.663]], "Si": [[4.993, 4.646, 1.142], [6.435, 4.279, 6.07], [7.078, 8.847, 3.13], [7.396, 6.41, 1.571], [2.624, 1.22, 4.367], [5.082, 2.963, 3.707], [8.606, 2.594, 7.191], [2.239, 1.56, 1.364], [1.218, 4.023, 0.146], [7.07, 0.076, 6.597], [9.707, 4.713, 5.884], [9.21, 7.2, 10.235], [2.735, 0.218, 8.278], [6.824, 0.397, 3.634], [4.765, 1.858, 6.422], [1.088, 2.083, 6.971], [3.929, 8.702, 6.963], [9.958, 9.784, 8.645], [1.001, 8.973, 7.298], [5.379, 6.361, 7.869], [7.952, 1.067, 9.472], [9.366, 6.969, 3.725], [9.939, 4.389, 8.812], [4.679, 7.671, 1.593], [3.314, 6.115, 9.904], [4.227, 9.203, 4.091], [0.285, 1.506, 9.825], [1.223, 8.262, 10.399], [10.601, 6.27, 1.734], [3.389, 9.99, 0.345]], "Y": [[8.697, 7.957, 6.423], [4.77, 6.231, 4.452], [1.47, 8.884, 2.922], [9.586, 0.58, 1.588], [3.636, 3.343, 8.825], [5.997, 0.819, 0.898], [1.637, 4.177, 3.478], [6.522, 8.522, 9.498], [7.986, 3.644, 3.193], [10.148, 0.681, 4.855], [7.14, 4.185, 10.002], [1.919, 5.6, 6.826]]}}, "structure_relaxed_by_dft": {"cubic_cell_side_angstrom": 10.775, "positions_angstrom": {"N": [[0.65, 9.053, 8.991], [6.23, 7.426, 2.414], [10.362, 5.212, 7.408], [10.192, 9.643, 6.875], [5.564, 3.228, 7.079], [3.965, 5.502, 8.384], [8.876, 5.962, 2.361], [8.562, 3.456, 8.551], [0.795, 1.044, 0.561], [4.828, 7.979, 8.122], [1.344, 1.175, 8.47], [0.664, 4.839, 1.491], [7.785, 7.442, 0.304], [3.668, 0.632, 1.15], [8.27, 8.203, 4.156], [9.599, 0.408, 9.53], [5.781, 9.803, 3.883], [7.574, 10.329, 2.307], [6.188, 5.969, 6.4], [3.719, 8.043, 2.917], [4.198, 8.204, 5.451], [4.219, 6.185, 0.649], [8.25, 3.725, 5.872], [4.039, 2.154, 4.861], [7.667, 2.052, 0.042], [10.653, 7.374, 0.313], [0.117, 3.291, 9.792], [0.205, 7.071, 3.194], [1.456, 1.221, 5.582], [7.764, 1.185, 7.654], [6.207, 1.885, 3.034], [2.023, 9.091, 0.779], [6.024, 4.199, 4.413], [2.013, 1.963, 2.984], [2.581, 9.715, 7.167], [6.642, 4.876, 1.417]], "O": [[7.717, 0.456, 5.087], [5.485, 0.418, 6.328], [2.957, 5.308, 4.826], [10.185, 2.154, 6.795], [0.184, 4.255, 4.958], [3.033, 10.371, 4.09], [4.787, 8.949, 0.489], [3.511, 10.386, 9.523], [4.277, 3.925, 2.499], [10.658, 10.278, 3.177], [6.539, 6.206, 9.025], [6.863, 10.616, 9.779], [9.272, 1.965, 3.249], [2.133, 4.951, 9.917], [2.406, 7.401, 9.615], [7.181, 9.346, 7.102], [1.926, 3.425, 7.258], [9.202, 6.107, 5.143], [1.228, 7.567, 6.499], [4.956, 3.64, 10.607], [2.446, 3.002, 0.507], [8.925, 8.326, 8.958], [9.25, 5.565, 9.848], [3.742, 1.418, 7.663]], "Si": [[4.975, 4.638, 1.138], [6.481, 4.294, 6.064], [7.06, 8.844, 3.123], [7.382, 6.413, 1.561], [2.618, 1.224, 4.368], [5.072, 2.981, 3.721], [8.603, 2.589, 7.171], [2.233, 1.552, 1.357], [1.201, 4.022, 0.141], [7.044, 0.086, 6.597], [9.741, 4.734, 5.909], [9.178, 7.183, 10.224], [2.734, 0.224, 8.256], [6.797, 0.406, 3.636], [4.77, 1.897, 6.428], [1.084, 2.068, 6.96], [3.902, 8.666, 6.967], [9.928, 9.734, 8.602], [1.003, 8.941, 7.266], [5.39, 6.349, 7.87], [7.958, 1.062, 9.456], [9.354, 6.976, 3.714], [9.901, 4.398, 8.826], [4.658, 7.658, 1.588], [3.314, 6.115, 9.863], [4.221, 9.198, 4.102], [0.277, 1.488, 9.808], [1.217, 8.243, 10.369], [10.586, 6.267, 1.725], [3.373, 9.977, 0.337]], "Y": [[8.478, 7.798, 6.459], [4.824, 6.26, 4.427], [1.482, 8.883, 2.924], [9.582, 0.6, 1.609], [3.569, 3.33, 8.865], [5.992, 0.822, 0.893], [1.716, 4.174, 3.435], [6.484, 8.528, 9.514], [7.961, 3.639, 3.155], [10.116, 0.599, 4.887], [7.105, 4.162, 9.97], [1.87, 5.536, 6.683]]}}, "run_times": ["melt and quench on the learned potential PET-MAD-S 1.6 (with VASP's single points, to correct its pressure), 6 runs (97 to 102 atoms): 3,203 to 11,152 s each on 4 vCPUs (AMD EPYC, Intel Xeon).", "r²SCAN+rVV10 relaxation in VASP, 6 runs (97 to 102 atoms): 232 to 563 s each on 16 vCPUs (AMD EPYC).", "r²SCAN response to a field in VASP, 4 runs (100 to 102 atoms): 969 to 1,523 s each on 16 vCPUs (AMD EPYC, Intel Xeon).", "r²SCAN+rVV10 force constants in VASP, 4 runs (100 to 102 atoms): 413 to 600 s each on 16 vCPUs (AMD EPYC, Intel Xeon).", "r²SCAN+rVV10 elastic constants in VASP, 6 runs (97 to 102 atoms): 620 to 1,232 s each on 16 vCPUs (AMD EPYC, Intel Xeon).", "HSE06 levels in VASP, 4 runs (100 to 102 atoms): 132 to 202 s each on 16 vCPUs (AMD EPYC, Intel Xeon).", "r²SCAN optical spectrum in VASP, 4 runs (100 to 102 atoms): 484 to 767 s each on 16 vCPUs (AMD EPYC, Intel Xeon)."]}